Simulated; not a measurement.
{"series": "A free film of polar orthorhombic (Pca2₁) ZrO2 with (010) faces, 2 layers of cations thick, bare", "what_changes": "the strain", "about": "These values are gathered from the members' own records, and the series may have further members that aren't given here. A pair of members is compared in the methods that have both. The methods disagree on it if two put it in opposite orders, each by more than any stated margin, and it's otherwise too close to tell if one is within that margin. Signs are counted likewise. A percentage is null where the mean size is within the margin. Agreement between methods doesn't show that they're right.", "quantities": [{"quantity": "the film's energy over the compound's usual crystal, in meV per cation", "methods_and_checks": ["Single points, in VASP unless another code is named, on r²SCAN+rVV10 structures that the learned potential PET-MAD searched, at 0 K with static nuclei. One-shot HSE06 is HSE06's energy and levels on r²SCAN+rVV10's orbitals, without self-consistency. r²SCAN+rVV10's bare surface energies, as means over Wulff shapes, against 17 measured on oxides, nearly all by calorimetry on powders: 28% off on average (our mark is 25%), and 7 are too large in size; the changes between them are 79% off (mark 50%), and 37 of 49 go the right way. This missed our marks. The measurements disagree too: monoclinic ZrO2 has 3.45 J/m² by its heat of solution (Radha et al., 2009), and 1.93 by that of adsorbing water (Drazin and Castro, 2015). r²SCAN+rVV10's shifts of the outer atoms, against 18 from diffraction on TiO2, Al2O3, MgO and ZnO: 64% off on average (our mark is 40%), and 12 are too large in size; 16 of 18 have the right sign. This missed our marks. A search with twice the effort, from another seed, found a lower form, by over 0.02 J/m², in 0 of 40 bare films that keep their phase. The largest gain was 0.00 J/m², or 0% of their mean surface energy. The records give the forms so found, but a film with no such start may have missed as much."], "members": [{"member": "at its crystal's own lattice", "note": "A film that we count as having left this phase is 0.40 J/m² lower in r²SCAN+rVV10. Any faces with which it leaves its phase are passed over, so its faces needn't be those that it has at other thicknesses. It's so thin that its middle lacks one of the crystal's sorts of anion, so our marks don't show whether it keeps the crystal's polarisation, and no shift is given.", "r²SCAN+rVV10": 1669.7, "r²SCAN": 1502.0, "PBEsol": 1373.8, "LDA": 1545.2, "one-shot HSE06": 1404.9, "HSE06": 1402.9}, {"member": "with its lattice free", "note": "It has left its phase, as it was cut.", "r²SCAN+rVV10": 853.6, "r²SCAN": 683.9, "PBEsol": 639.6, "LDA": 830.6, "one-shot HSE06": 568.1, "HSE06": 570.8}], "agreement": {"margin": 8.0, "all methods": {"on_each_member's_sign": {"agree": 2, "disagree": 0}, "on_each_pair's_order": {"agree": 1, "disagree": 0}}, "r²SCAN against r²SCAN+rVV10": {"on_each_member's_sign": {"agree": 2, "disagree": 0}, "on_each_pair's_order": {"agree": 1, "disagree": 0}, "mean_difference": -169.0, "mean_absolute_difference_as_percent_of_the_mean_size": 13.4, "mean_absolute_difference_in_changes_between_members_as_percent_of_their_mean_size": 0.2}, "PBEsol against r²SCAN+rVV10": {"on_each_member's_sign": {"agree": 2, "disagree": 0}, "on_each_pair's_order": {"agree": 1, "disagree": 0}, "mean_difference": -255.0, "mean_absolute_difference_as_percent_of_the_mean_size": 20.2, "mean_absolute_difference_in_changes_between_members_as_percent_of_their_mean_size": 10.0}, "LDA against r²SCAN+rVV10": {"on_each_member's_sign": {"agree": 2, "disagree": 0}, "on_each_pair's_order": {"agree": 1, "disagree": 0}, "mean_difference": -73.8, "mean_absolute_difference_as_percent_of_the_mean_size": 5.8, "mean_absolute_difference_in_changes_between_members_as_percent_of_their_mean_size": 12.4}, "one-shot HSE06 against r²SCAN+rVV10": {"on_each_member's_sign": {"agree": 2, "disagree": 0}, "on_each_pair's_order": {"agree": 1, "disagree": 0}, "mean_difference": -275.0, "mean_absolute_difference_as_percent_of_the_mean_size": 21.8, "mean_absolute_difference_in_changes_between_members_as_percent_of_their_mean_size": 2.5}, "HSE06 against r²SCAN+rVV10": {"on_each_member's_sign": {"agree": 2, "disagree": 0}, "on_each_pair's_order": {"agree": 1, "disagree": 0}, "mean_difference": -275.0, "mean_absolute_difference_as_percent_of_the_mean_size": 21.8, "mean_absolute_difference_in_changes_between_members_as_percent_of_their_mean_size": 2.0}}}, {"quantity": "the film's gap, in eV", "methods_and_checks": ["Single points, in VASP unless another code is named, on r²SCAN+rVV10 structures that the learned potential PET-MAD searched, at 0 K with static nuclei. One-shot HSE06 is HSE06's energy and levels on r²SCAN+rVV10's orbitals, without self-consistency. The crystals' ionisation energies in HSE06, one-shot or self-consistent, against 9 from photoemission on oxides and GaN: 7% off on average (our mark is 10%), and 3 are too large in size; the changes between them are 71% off (mark 50%), and 24 of 27 go the right way. This missed our marks. A search with twice the effort, from another seed, found a lower form, by over 0.02 J/m², in 0 of 40 bare films that keep their phase. The largest gain was 0.00 J/m², or 0% of their mean surface energy. The records give the forms so found, but a film with no such start may have missed as much. One-shot gaps are wider than self-consistent ones by 10% in TiO2, 32% in CeO2, and within 5% of them in our other compounds that had both."], "members": [{"member": "at its crystal's own lattice", "note": "A film that we count as having left this phase is 0.40 J/m² lower in r²SCAN+rVV10. Any faces with which it leaves its phase are passed over, so its faces needn't be those that it has at other thicknesses. It's so thin that its middle lacks one of the crystal's sorts of anion, so our marks don't show whether it keeps the crystal's polarisation, and no shift is given.", "r²SCAN+rVV10": 3.85, "one-shot HSE06": 4.96, "HSE06": 4.87}, {"member": "with its lattice free", "note": "It has left its phase, as it was cut.", "r²SCAN+rVV10": 5.08, "one-shot HSE06": 6.34, "HSE06": 6.22}], "agreement": {"margin": 0.05, "all methods": {"on_each_member's_sign": {"agree": 2, "disagree": 0}, "on_each_pair's_order": {"agree": 1, "disagree": 0}}, "one-shot HSE06 against r²SCAN+rVV10": {"on_each_member's_sign": {"agree": 2, "disagree": 0}, "on_each_pair's_order": {"agree": 1, "disagree": 0}, "mean_difference": 1.18, "mean_absolute_difference_as_percent_of_the_mean_size": 26.5, "mean_absolute_difference_in_changes_between_members_as_percent_of_their_mean_size": 12.2}, "HSE06 against r²SCAN+rVV10": {"on_each_member's_sign": {"agree": 2, "disagree": 0}, "on_each_pair's_order": {"agree": 1, "disagree": 0}, "mean_difference": 1.08, "mean_absolute_difference_as_percent_of_the_mean_size": 24.2, "mean_absolute_difference_in_changes_between_members_as_percent_of_their_mean_size": 9.8}}}]}